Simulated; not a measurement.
{"formula": "ScGeTaO6", "space_group": "P4_2nm", "property": "orbital make-up of the electronic states", "method": {"name": "r²SCAN, with Löwdin's projections of the states", "program": "our DFT code", "known_error": "In our tests on 61 crystals, our DFT code and VASP agreed within 0.05 eV on a centre and 1 point on a share nine times in ten, but another choice of orbitals often changes a share by 10 to 60% of itself, and typically moves a centre by 0.1 eV, or by 0.3 for an early metal's d and 0.7 for a metal's p."}, "notes": ["Our DFT code projects the states on free atoms' orbitals, made orthogonal by Löwdin's method, and our own script averages over energy, so counts and shares are approximate.", "A shell's centre is the mean energy of the middle 80% of its filled states, over all its element's atoms, and its marks are the means around their 10% and 90% points. Its count includes its share of the bonds, so a formally empty shell has one too.", "What a shell has below the lowest energy that is counted, as in the 2s bands of N, O and F, is left out, so its count can be short.", "Energies are from the valence-band top, and states are counted down to −12 eV, or −17 for Ge 4s. A shell may have gaps between its marks, so its centre is a mean and needn't be a level. Weight in a distant band can pull a mark far out, and the centre too.", "The shares of the highest filled and the lowest empty state are means over any states that are degenerate with them. Those within 0.3 eV can differ, since a flatter band nearby can outweigh that state.", "The rest of the states lies in shells that aren't named, such as most elements' outer s, or in no orbital, as between the atoms. Most metals' empty p shells aren't projected on, so their neighbours' counts and shares take in part of that weight.", "The d shell of Sc is wide enough to take in part of the neighbours' states, so its weight in the filled states can be too high.", "These states are calculated without spin–orbit coupling, which would split Ta 5d.", "The remaining notes are on the crystal's structure and ground state.", "The gap in r²SCAN is typically 20 to 30% too narrow, by our tests."], "structure": {"cell": {"a": 4.649, "c": 9.135}, "sites": [["Sc", "2a", 0, 0, 0], ["Ge", "2a", 0, 0, 0.3303], ["Ta", "2a", 0, 0, 0.6673], ["O", "4c", 0.1836, 0.1836, 0.4898], ["O", "4c", 0.1962, 0.1962, 0.178], ["O", "4c", 0.208, 0.208, 0.8192]], "relaxed_in": "r²SCAN", "starting_structure": "a calculated one from the Alexandria database"}, "values": {"filled_shells": {"Sc 3d": {"electrons_per_atom": 1.1, "centre_eV": -3.15, "lower_mark_eV": -5.6, "upper_mark_eV": -1.4}, "Ge 4s": {"electrons_per_atom": 0.6, "centre_eV": -7.95, "lower_mark_eV": -8.2, "upper_mark_eV": -6.0}, "Ge 4p": {"electrons_per_atom": 0.9, "centre_eV": -5.09, "lower_mark_eV": -5.9, "upper_mark_eV": -3.0}, "Ta 5d": {"electrons_per_atom": 2.3, "centre_eV": -4.08, "lower_mark_eV": -6.1, "upper_mark_eV": -2.2}, "O 2p": {"electrons_per_atom": 5.0, "centre_eV": -2.78, "lower_mark_eV": -5.7, "upper_mark_eV": -1.0}}, "shares_within_0.3_eV_of_the_valence_band_top_percent": {"O 2p": 99, "the rest": 1}, "shares_within_0.3_eV_of_the_conduction_band_bottom_percent": {"Ta 5d": 44, "Sc 3d": 24, "Ge 4s": 15, "O 2p": 13, "Ge 4p": 1, "the rest": 3}, "shares_of_the_highest_filled_state_percent": {"O 2p": 99}, "shares_of_the_lowest_empty_state_percent": {"Ta 5d": 44, "Sc 3d": 25, "Ge 4s": 16, "O 2p": 11, "the rest": 4}}, "ground_state": {"method": "r²SCAN", "program": "our DFT code", "energy_above_hull_meV_per_atom": 57, "magnetic_order": "none"}, "run_times": {"this_property": ["Our DFT code, r²SCAN single point with density of states (18 atoms, 108 k-points, 864-point k-mesh for the density of states): 28 s on 16 vCPUs (AMD EPYC)."]}}